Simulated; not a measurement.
{"formula": "AgGaTe2", "space_group": "I-42d", "property": "the elastic constants, and the bulk, shear and Young's moduli, in a hybrid", "method": {"name": "small strains in a hybrid, starting from the crystal as relaxed in r²SCAN0", "program": "dft", "run_in": "r²SCAN0", "as_run": ["The DFT code strained the relaxed crystal in r²SCAN0. Its stresses are corrected for a coarse k-mesh by runs of r²SCAN."], "in_general": "The crystal is strained slightly along each independent direction, in the hybrid that relaxed it and its own magnetic order. Each cell's atoms are relaxed on a coarse k-mesh, and r²SCAN's change of stress on a fine one corrects for that, except in a magnetic or correlated insulator, or where a strain nearly closes r²SCAN's gap. The moduli are Hill's means at 0 K. The DFT code relaxes the crystal and each strained cell's atoms, and gives the stresses. Our own scripts combine them and fit the constants."}, "notes": ["The DFT code strained the relaxed crystal in r²SCAN0. Its stresses are corrected for a coarse k-mesh by runs of r²SCAN."], "structure": {"cell": {"a": 6.355, "c": 12.037}, "sites": [["Ag", "4a", 0, 0, 0], ["Ga", "4b", 0, 0, 0.5], ["Te", "8d", 0.2727, 0.25, 0.125]], "relaxed_in": "r²SCAN0", "starting_structure": "a measured one from the Crystallography Open Database"}, "values": {"bulk_modulus_in_GPa": 48, "shear_modulus_in_GPa": 19, "Young's_modulus_in_GPa": 50}, "notes_on_the_results": {"notes": ["Elastic constants in GPa (atoms relaxed under strains of about 1%, x along a and y in the plane of a and b): C₁₁ = 65.4, C₁₂ = 38.4, C₁₃ = 40.5, C₃₃ = 62.0, C₄₄ = 25.6, C₆₆ = 26.0.", "A polycrystal, by Hill's mean: bulk modulus 47.9 GPa, shear modulus 19.0 GPa, Young's modulus 50.4 GPa, Poisson's ratio 0.32.", "Held at the hybrid's lattice and not its own, and with its atoms relaxed, r²SCAN gives a bulk modulus of 48.6 GPa and a shear modulus of 17.7 GPa."]}, "run_times": {"this_calculation": ["r²SCAN relaxation in a fixed cell for the elastic constants, 5 runs (8 atoms, 245 k-points): from 26 s (4 steps) to 79 s (6 steps) on 16 vCPUs (AMD EPYC), summing to 4.2 min.", "r²SCAN0 relaxation in a fixed cell for the elastic constants, 4 runs (8 atoms, 32 k-points): from 1.9 min (3 steps) to 3.8 min (4 steps) on 16 vCPUs, summing to 13 min.", "r²SCAN single point for the elastic constants, 8 runs (8 atoms): from 7 s (32 k-points) to 55 s (245 k-points) on 4 vCPUs, summing to 3.4 min.", "Together these used 4.7 vCPU-hours."]}}